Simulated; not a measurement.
{"material": "bilayer NaCN₄H(H₂O)", "family": "bilayers of layered halides, oxides and other crystals", "design": {"layer": "NaCN4H(H2O)"}, "method": "The DFT code. r²SCAN+rVV10 with PAW at 500 eV (700 eV for the lattice) and 0.1 eV of Gaussian smearing, on two layers in about 14 Å or more of vacuum. The lattice and atoms are relaxed, and again with the layers pressed up to 1.2 Å closer, and the lower minimum is kept. Then one layer is moved in steps of 0.1 to 0.25 Å, and the planes of atoms are nudged. Band gaps are found on a k-mesh, where any spin–orbit shift is r²SCAN's, and any shift to HSE06 is interpolated from a mesh that may be coarser.", "check_against_measurements": {"summary": "The gap was compared with those of 43 bulk crystals (Crystallography Open Database), 36 of them with halogens outermost. On the 40 that gave a value it was 0.02 Å too wide on average, and 0.11 Å off in a change between two of them, against 1.0 Å for predicting none. Only three had gaps under 2 Å, which came out about 0.16 Å too narrow, and without them the error is 0.09 Å against 0.46. All but one had at most 8 atoms in a layer's cell, as only half of the list does. The comparison leaves out hydroxides, which are unchecked, and five layers with pnictogens outermost that had been compared earlier, one of which was 1.1 Å wider than its bulk crystal. The stiffnesses were compared with 13 crystals' each, nearly all from a bulk crystal's elastic constants or vibrations, which needn't be a bilayer's. A change in the shear stiffness was off by a factor of 2.3, against 2.7 for predicting none, and one in the normal stiffness by a factor of 2.6, which is no better than predicting none. Without that same pnictogen the factors are 1.5 and 1.9. The work of separation is unchecked.", "properties": {"gap between the layers": {"bar": "met", "least_change_taken_as_resolved": "0.35 Å"}}, "failed": {"normal stiffness": "an error in a change of 0.96 in the logarithm, against a bar of 0.25 and 0.88 for predicting no change"}}, "no_result": "The stack is not at a minimum: its energy falls as some of its planes move.", "run_times": ["r²SCAN+rVV10 relaxation of the lattice in the DFT code, 2 runs (40 atoms): 391 to 977 s each on 16 vCPUs (AMD EPYC, Intel Xeon).", "r²SCAN+rVV10 relaxation, 3 runs (20 to 40 atoms): 53 to 193 s each on 16 vCPUs (AMD EPYC, Intel Xeon).", "r²SCAN+rVV10 single points, 34 runs (40 atoms): 31 to 342 s each on 16 vCPUs (AMD EPYC, Intel Xeon)."]}